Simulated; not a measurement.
{"step": "SiI3OH* → SiI2OH* + I*", "face": "tetragonal MoSi₂(112)", "about": "Part of a network of reactions for the thermal atomic layer deposition of MoSi2 on itself. The slab was cut from the crystal at rev-vdW-DF2's lattice (a = 3.215, c = 7.867 Å), and is 8.3 Å thick, with its lowest 57% of atoms held and Si outermost. In rev-vdW-DF2 it had the lowest surface energy of 19 endings of 9 low-index faces that aren't polar, each in its smallest cell, at chemical potentials midway between those of the film's equilibria with its two neighbouring solids. In rev-vdW-DF2's tests of this slab with Cl, CO and an adatom, a finer k-mesh than the energies' moved an energy of adsorption by up to 0.02 eV (1.8%), a wider cell (where the site was the same) by 0.03 eV (2.3%), and more held layers by 0.09 eV (7.4%), where the percentages are of those energies' mean size. Its outer atoms shift off their symmetric places, in patterns that lie within 0.02 eV a cell of one another. The film is taken to be this form of the crystal, though it may grow in another, or be amorphous.", "method": "Plane-wave PAW DFT in our DFT code. rev-vdW-DF2 made the structures and vibrations, from starts that learned potentials proposed, and r²SCAN+rVV10, optB88-vdW and RPBE are single points on those structures. optB88-vdW is close kin to rev-vdW-DF2, so their agreement shows little, and RPBE has no dispersion, so it binds large fragments too weakly. A star marks what is adsorbed. Each fragment is alone in its cell on a clean face, where a film that grows is crowded and rough. Energies are electronic, with no zero-point energy unless they say so. The slab is Mo24Si60, with its lowest 48 atoms held, in a cell of 1.24 nm² by 27.5 Å, with a dipole correction. Its k-mesh is 2×2 shifted for structures and 3×3 for energies, which are extrapolated from a Gaussian smearing of 0.2 eV. Each energy had a search for lower electronic states. rev-vdW-DF2's also tested for a magnet, and the other methods have spin only where it found one. Wavenumbers are with the slab held still, so by the reduced mass the stretch of a bond to one of its atoms is too low, by up to about half where that atom is much the lighter. Reactants and products are each at their lowest found, and apart, from runs that aren't among those timed here. For a metal complex that any cycle doses, a whole silane, H2, O2, O3 and N2O, that is only among the forms in which it lands from the gas. Free molecules and solids were relaxed in rev-vdW-DF2 too, in cells and meshes of their own, and each method has one cutoff for them and the slab. Atoms count as bonded within 1.22 times the sum of their covalent radii plus 0.1 Å, and hollows of different stacking aren't told apart.", "search": "The learned potential PET-MAD began 18 scans and 40 guesses with the bonds half made, and refined the lowest, which it also tried at 24 other places. Another learned potential climbed from 32 copies of the lowest tops. DFT tried 3 of the lowest paths, and a lower one may exist. Moves between sites and conformers are taken to be faster than the step. One calculator jumped between all these structures, which is the likely cause of any warning on its trajectory's energy.", "known_errors": ["Against 15 barriers of small molecules on Ru, Rh, Ir and NiAl, derived from measurements (three are those of functionals that match molecular beams, one of them RPBE), the mean absolute error was 0.41 eV (46% of the mean size) in rev-vdW-DF2, 0.50 (55%) in r²SCAN+rVV10, 0.35 (39%) in optB88-vdW and 0.16 (18%) in RPBE. On average rev-vdW-DF2 put the 7 from the gas 0.56 eV (77%) too low, the 5 splittings on the surface 0.29 eV (31%) too low and the 3 recombinations 0.28 eV (22%) too high. In rev-vdW-DF2, 29 differences between them of over 0.2 eV (0.87 on average) were 58% off, and 86% had the right sign. So rev-vdW-DF2 missed our pass mark (0.2 eV and 25%, with differences under 50% off and 85% right in sign). RPBE met it. Trends between faces are barely tested. No measured case had a halogen, a precursor or a large ligand, or was on Mo or a silicide.", "A random 162 steps were searched again on PET-MAD alone, about three times as hard and from another seed. In rev-vdW-DF2 its top was over 0.1 eV lower (about 14% of a typical barrier) in 24, and that much higher in 11. Only 10 of the lower ones were converged saddles that lead to the products, and those were at most 0.5 eV lower.", "As a test of the program alone, VASP made r²SCAN+rVV10 single points on the same structures for 1099 steps of smaller fragments without spin. Its barriers differed from our DFT code's by a mean 0.004 eV (0.6% of their mean size), and by at most 0.03."], "outcome": "The top is a saddle that was converged on DFT's forces, with a negative curvature along its mode. DFT relaxations from its two sides gave the structures before and after it. Those could stop at 0.05 eV/Å, so either may be a shelf and no true minimum.", "top_above_the_reactants_eV": {"rev-vdW-DF2": 0.3, "r²SCAN+rVV10": 0.48, "optB88-vdW": 0.29, "RPBE": 0.3, "range": "0.19 eV, 55% of their mean size (0.19 eV without RPBE)"}, "top_above_the_free_molecule_eV": {"rev-vdW-DF2": -0.53, "r²SCAN+rVV10": -0.41, "optB88-vdW": -0.63, "RPBE": 0.41, "range": "1.04 eV, 210% of their mean size (0.22 eV without RPBE)", "signs": "differ, but only by RPBE's"}, "reaction_energy_eV": {"rev-vdW-DF2": -1.59, "r²SCAN+rVV10": -1.64, "optB88-vdW": -1.48, "RPBE": -1.29, "range": "0.35 eV, 23% of their mean size (0.16 eV without RPBE)", "signs": "agree"}, "rates": {"about": "By transition-state theory, at kT/h over the highest in free energy of the top and the two sides, with no tunnelling, diffusion or count of equivalent paths. Where two fragments meet, a constant is per site, and is to be multiplied by both coverages. The adsorbate's atoms vibrate harmonically on a rigid slab, with imaginary modes and those under 50 cm⁻¹ raised to that, which understates the entropy of what is loosely bound.", "°C": [200, 300, 400], "forward": {"rev-vdW-DF2_zero_point_change_to_the_top_eV": -0.03, "rev-vdW-DF2_prefactor_over_the_top_at_300_°C_per_s": "1.0e+13", "log10_rate_constant_per_s": {"rev-vdW-DF2": [10.1, 10.6, 11.0], "r²SCAN+rVV10": [8.2, 9.1, 9.7], "optB88-vdW": [10.2, 10.7, 11.1], "RPBE": [10.2, 10.7, 11.1], "range": [2.0, 1.6, 1.4], "range_without_RPBE": [2.0, 1.6, 1.4]}}, "backward": {"rev-vdW-DF2_zero_point_change_to_the_top_eV": -0.02, "rev-vdW-DF2_prefactor_over_the_top_at_300_°C_per_s": "9.0e+12", "log10_rate_constant_per_s": {"rev-vdW-DF2": [-7.0, -3.5, -1.1], "r²SCAN+rVV10": [-9.5, -5.5, -2.8], "optB88-vdW": [-5.8, -2.5, -0.2], "RPBE": [-3.8, -0.8, 1.2], "range": [5.7, 4.7, 4.0], "range_without_RPBE": [3.7, 3.0, 2.6]}}, "from_the_gas": {"about": "Of an ideal gas that is trapped at every collision, and then either leaves or takes this step, on 15 sites a nm².", "collisions_per_site_and_s_at_10_Pa": [3900.0, 3600.0, 3300.0], "log10_chance_per_collision": {"rev-vdW-DF2": [-0.2, -0.7, -1.2], "r²SCAN+rVV10": [-1.1, -1.7, -2.1], "optB88-vdW": [0.0, -0.2, -0.6], "RPBE": [-9.9, -9.0, -8.3], "range": [9.9, 8.8, 7.7], "range_without_RPBE": [1.1, 1.5, 1.5]}}}, "in_rev-vdW-DF2": {"apart": {"SiI3OH*": "I to 1 Si", "I*": "I to 1 Si", "SiI2OH*": "Si to 1 Mo and 2 Si; I to 1 Si (×2)"}, "along_the_path": {"before": {"eV_against_the_top_on_the_structures_mesh": -0.28, "parting_Si3–I6_Å": 2.52, "bonded": "I to 1 Si"}, "top": {"eV_against_the_top_on_the_structures_mesh": 0.0, "parting_Si3–I6_Å": 2.85, "bonded": "I to 1 Si (×2)"}, "after": {"eV_against_the_top_on_the_structures_mesh": -0.84, "parting_Si3–I6_Å": 6.17, "bonded": "O to 1 Si; I to 1 Si (×2)"}}, "at_the_top": {"bonds_to_the_slab_Å": {"I4–Si(s)": [2.76], "I6–Si(s)": [2.67]}, "own_bonds_Å": {"O1–H2": 0.98, "O1–Si3": 1.65, "Si3–I4": 2.73, "Si3–I5": 2.51, "Si3–I6": 2.85}, "bader_charge_e": -0.34, "bader_charges_e": {"O1": -1.39, "H2": 0.56, "Si3": 1.48, "I4": -0.31, "I5": -0.38, "I6": -0.3}, "work_function_eV": {"clean": 4.58, "with_it": 4.84}, "largest_move_of_a_slab_atom_Å": 0.12, "wavenumbers_cm-1": "34i 10 12 15 24 36 46 67 78 108 144 182 250 341 348 732 854 3452", "structure_Å": "O1 0.00 0.00 2.49; H2 0.22 -0.04 1.53; Si3 1.02 -0.74 3.55; I4 0.84 -3.35 2.77; I5 -0.10 -0.43 5.76; I6 3.57 0.22 2.69; Si(s) 0.78 -2.96 0.04; Si(s) 3.92 0.28 0.05"}}, "notes": ["SiI3OH* is taken as it lands from the gas, with no full bond from its Si to the slab. A form with one may be much lower, and may be the one in which it lands on another face.", "In RPBE the reactant lies above the free molecule at this structure, so that method's rates here mean little."], "run_times": ["a search for a fragment's poses with the learned potential PET-MAD (90 atoms): 961 s on 16 vCPUs (Intel Xeon).", "a search for a step's saddles with the learned potential PET-MAD (90 atoms): 1,392 s on 16 vCPUs (AMD EPYC).", "rev-vdW-DF2 search for a saddle and its ends in our DFT code, with the learned potential PET-MAD choosing the steps (90 atoms): 1,188 s on 16 vCPUs (Intel Xeon).", "rev-vdW-DF2 relaxation of a slab in our DFT code (84 atoms): 23 s on 16 vCPUs (AMD EPYC).", "rev-vdW-DF2 single point on a slab in our DFT code, with a search for lower electronic states, 3 runs (84 to 90 atoms): 18 to 590 s each on 16 vCPUs (AMD EPYC).", "r²SCAN+rVV10 single point on a slab in our DFT code, with a search for lower electronic states, 2 runs (84 to 90 atoms): 123 to 133 s each on 16 vCPUs (AMD EPYC).", "optB88-vdW single point on a slab in our DFT code, with a search for lower electronic states, 2 runs (84 to 90 atoms): 34 to 126 s each on 16 vCPUs (AMD EPYC, Intel Xeon).", "RPBE single point on a slab in our DFT code, with a search for lower electronic states, 2 runs (84 to 90 atoms): 23 to 35 s each on 16 vCPUs (AMD EPYC).", "searches for saddles and their ends with a learned potential, and not DFT (90 atoms): 9 s on one shared H100.", "rev-vdW-DF2 force constants of an adsorbate by finite differences in our DFT code (90 atoms): 494 s on 16 vCPUs (AMD EPYC)."]}